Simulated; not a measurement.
{"formula": "HfCuAl", "space_group": "Amm2", "property": "relaxed structure and formation energy", "method": {"name": "r²SCAN", "program": "dft", "known_error": "On alloys and other crystals with few anions or none in our tests, it missed measured formation enthalpies by 0.05 eV per atom and volumes by 1.5% on average. Its competing phases and elements may have used any of our builds. Put on one zero, their energies agreed within 0.13 meV per atom in nine of ten, but about one magnetic run in fifty ended in another state."}, "notes": ["A learned potential took the relaxation's first steps, and DFT finished it. No distortion of lower symmetry was looked for, except any that an order of spins or orbitals brings, so the crystal may be unstable against one.", "The values with spin–orbit coupling rest on a further run, with no atom moved and the spins started along c. All the others leave it out.", "The hull is built from a list of measured and predicted phases of these elements, in the same method. Most of those were relaxed by a learned potential and then loosely by DFT, which in a few left the potential's cell as it was.", "In our tests the cohesive energies of 22 transition metals missed by 0.4 eV per atom on average, and a compound carries its elements' errors in proportion.", "The states at the Fermi level are averaged over about 0.1 eV.", "A label such as Hf1 counts that element's sites, in the structure's order.", "The formation energy is relative to hcp Hf, fcc Cu and fcc Al.", "The relaxed crystal is itself among the listed phases, one from the Materials Project.", "r²SCAN can give a metal moments that are too large, or that the real one lacks, and can choose the wrong order."], "structure": {"cell": {"a": 8.264, "b": 5.201, "c": 8.841}, "sites": [["Hf", "4c", 0.1817, 0, 0], ["Hf", "4c", 0.3068, 0, 0.3308], ["Cu", "2a", 0, 0, 0.495], ["Cu", "2b", 0.5, 0, 0.8289], ["Cu", "4d", 0, 0.2406, 0.2529], ["Al", "4c", 0.2373, 0, 0.6695], ["Al", "4e", 0.5, 0.2426, 0.074]], "relaxed_in": "r²SCAN", "before_relaxation": {"source": "a calculated one from the Materials Project", "space_group": "Amm2", "cell": {"a": 8.325, "b": 5.243, "c": 8.879}, "sites": [["Hf", "4c", 0.1816, 0, 0], ["Hf", "4c", 0.3038, 0, 0.332], ["Cu", "2a", 0, 0, 0.4939], ["Cu", "2b", 0.5, 0, 0.8307], ["Cu", "4d", 0, 0.2405, 0.2517], ["Al", "4c", 0.2381, 0, 0.6697], ["Al", "4e", 0.5, 0.243, 0.0745]]}}, "values": {"formation_energy_eV_per_atom": -0.383, "energy_above_hull_meV_per_atom": 58, "cohesive_energy_eV_per_atom": 5.0, "band_gap_eV": 0.0, "states_at_fermi_level_per_eV_per_atom": 0.55, "unenhanced_sommerfeld_coefficient_mJ_per_K2_per_mol_of_atoms": 1.29, "density_g_per_cm3": 9.41, "volume_Å3_per_atom": 15.83, "magnetic_order": "ferromagnetic", "kind_of_order_is_decided_in_this_method": true, "net_moment_μB_per_formula_unit": 0.88, "formation_energy_with_spin_orbit_eV_per_atom": -0.384, "band_gap_with_spin_orbit_eV": 0.0, "states_at_fermi_level_with_spin_orbit_per_eV_per_atom": 0.56, "dimensions_of_bonding": 3, "is_polar": true, "nearest_neighbours_Å": {"Cu–Cu": 2.48, "Cu–Al": 2.49, "Hf–Cu": 2.91, "Hf–Al": 2.96}, "neighbours": {"Hf1": "5 Al (1 at 2.96, 2 at 2.99 and 2 at 3.04 Å), 7 Cu (4 at 2.97, 2 at 3.00 and 1 at 3.03 Å) and 4 Hf (1 at 3.00, 1 at 3.10 and 2 at 3.17 Å)", "Hf2": "5 Cu (2 at 2.91, 1 at 2.92 and 2 at 3.05 Å), 7 Al (2 at 2.99, 2 at 3.02 and 3 at 3.05 Å) and 4 Hf (1 at 3.10, 2 at 3.17 and 1 at 3.19 Å)", "Cu1 and Cu3": "4 Cu at 2.48 to 2.70 Å, 2 Al at 2.49 to 2.50 Å and 6 Hf at 2.91 to 3.00 Å [icosahedron]", "Cu2": "6 Al (2 at 2.51, 2 at 2.59 and 2 at 2.62 Å) and 6 Hf (2 at 3.03 and 4 at 3.05 Å) [icosahedron]", "Al1": "4 Cu (2 at 2.49, 1 at 2.50 and 1 at 2.59 Å), 2 Al at 2.69 Å and 6 Hf at 2.96 to 3.05 Å [icosahedron]", "Al2": "2 Cu at 2.51 and 2.62 Å, 4 Al (1 at 2.52, 1 at 2.68 and 2 at 2.69 Å) and 6 Hf (4 at 2.99 and 2 at 3.05 Å) [icosahedron]"}, "lowest_mixture_of_other_formulas": [{"formula": "Hf6Cu16Al7", "space_group": "Fm-3m", "share_of_atoms": 0.562, "formation_energy_eV_per_atom": -0.364, "structure_is_by_analogy": true}, {"formula": "Hf4Al3", "space_group": "P6/mmm", "share_of_atoms": 0.298, "formation_energy_eV_per_atom": -0.446, "structure_is_from": "the Materials Project"}, {"formula": "Hf2CuAl3", "space_group": "R-3m", "share_of_atoms": 0.14, "formation_energy_eV_per_atom": -0.502, "structure_is_from": "the Materials Project"}], "energy_above_that_mixture_meV_per_atom": 24}, "notes_on_the_results": {"notes": ["The crystal lies 58 meV per atom above another structure of this formula, one from Alexandria in space group P-62m. That structure has a formation energy of −0.441 eV per atom and 16.1 Å³ per atom, and is listed with 9 atoms in its primitive cell. On its own mesh of k-points, that structure's gap is zero in r²SCAN."]}, "run_times": {"relaxation_and_ground_state": ["The learned potential PET-MAD, first guess at the structure, which DFT may not use (12 atoms): 13 s on 4 vCPUs (AMD EPYC).", "r²SCAN single point, 5 runs (12 atoms): from 26 s (180 k-points, light settings) to 88 s (500 k-points, spin-polarised) on 4 vCPUs (Intel Xeon), summing to 4.5 min.", "r²SCAN single point, 20 runs (spin-polarised): from 46 s (24 atoms, 90 k-points, light settings) to 6.4 min (48 atoms, 120 k-points) on 16 vCPUs (Intel Xeon), summing to 30 min.", "r²SCAN relaxation, 3 runs (spin-polarised): from 34 s (12 atoms, 216 k-points, 5 steps) to 2.1 min (48 atoms, 54 k-points, 4 steps) on 16 vCPUs, summing to 4.6 min.", "r²SCAN single point (12 atoms, 180 k-points, spin-polarised, light settings): 4.5 min on 4 vCPUs (Intel Xeon).", "r²SCAN single point, 6 runs (24 atoms, spin-polarised, light settings): from 2.4 min (90 k-points) to 8.7 min (96 k-points) on 16 vCPUs, summing to 29 min.", "r²SCAN single point with band energies (12 atoms, 480 k-points, bands at 222 k-points, spin-polarised): 73 s on 16 vCPUs (Intel Xeon).", "r²SCAN single point with density of states (12 atoms, 108 k-points, 864-point k-mesh for the density of states, spin-polarised): 51 s on 16 vCPUs (Intel Xeon).", "r²SCAN+SOC single point with density of states (12 atoms, 108 k-points, 864-point k-mesh for the density of states): 2.0 min on 16 vCPUs (Intel Xeon).", "Together these used 19 vCPU-hours."]}}